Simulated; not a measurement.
{"formula": "CsH5P2O6", "space_group": "C2/c", "property": "elastic stiffness", "method": {"name": "r²SCAN, from the stresses under small strains with the atoms relaxed, at 0 K", "program": "dft", "known_error": "In our tests of r²SCAN on semiconductors and insulators without moments, the bulk modulus was typically 6% from the measured one (167 crystals), and the shear modulus 4%, mostly too high (57)."}, "notes": ["The remaining notes are on the crystal's structure and ground state.", "The gap in r²SCAN is typically 20 to 30% too narrow, by our tests."], "caution": "Some of these results are doubtful; see the notes after them.", "structure": {"cell": {"a": 10.235, "b": 12.148, "c": 6.894, "beta": 119.06}, "sites": [["Cs", "4e", 0, 0.182, 0.25], ["H", "4e", 0, 0.9011, 0.25], ["H", "8f", 0.1396, 0.3449, 0.8696], ["H", "8f", 0.1879, 0.4325, 0.404], ["P", "8f", 0.2329, 0.4049, 0.0609], ["O", "8f", 0.1129, 0.0984, 0.9245], ["O", "8f", 0.1712, 0.4742, 0.518], ["O", "8f", 0.225, 0.3587, 0.2572]], "relaxed_in": "r²SCAN", "starting_structure": "a calculated one from the Materials Cloud three-dimensional crystals database, as copied in the data set Massive Atomic Diversity"}, "values": {"bulk_modulus_GPa": null, "shear_modulus_GPa": null, "young_modulus_GPa": null, "poisson_ratio": null, "elastically_stable": null, "elastic_constants_GPa": null, "density_g_per_cm3": 2.62}, "ground_state": {"method": "r²SCAN", "program": "dft", "energy_above_hull_meV_per_atom": 19, "magnetic_order": "none"}, "notes_on_the_results": {"notes": ["A strain of about 1% moves atoms by up to 0.38 Å, too far for the stresses to be taken as linear in it, so there are no reliable elastic constants. The crystal is very soft along that motion, or unstable. Atoms of the site H1, counting that element's sites in the structure's order, move furthest, one of them roughly along [101], under the strain ε₂ = +1%, ε₄ = −1.5% (x along a and y in the plane of a and b).", "A linear fit to the stresses all the same gives, in GPa, C₁₁ = 20.5, C₁₂ = 10.3, C₁₃ = 12.2, C₂₂ = 19.6, C₂₃ = 6.3, C₃₃ = 15.3, C₄₄ = −5.7, C₅₅ = 7.4, C₆₆ = 3.4, C₁₅ = −3.1, C₂₅ = −2.9, C₃₅ = −4.1, C₄₆ = −8.2 (atoms relaxed under strains of about 1%, x along a and y in the plane of a and b). By those the crystal would be mechanically unstable. These numbers may be far off, and don't count as results."]}, "run_times": {"this_property": ["r²SCAN relaxation in a fixed cell for the elastic constants, 8 runs (28 atoms, 60 k-points): from 23 s (8 steps) to 47 s (13 steps) on 16 vCPUs (AMD EPYC), summing to 5.0 min."]}}